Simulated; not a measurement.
{"formula": "CdSnSbAs", "space_group": "R3m", "property": "Bader charges", "method": {"name": "r²SCAN+rVV10, with Bader's analysis of the density", "program": "our DFT code", "known_error": "In our tests on over 100 crystals, our DFT code's and VASP's mean charges of an element differed by 0.01 e in the median, and by about 0.3 e at most, in perchlorates, where our DFT code's match a calculation with all the electrons."}, "notes": ["A Bader charge is not an oxidation state: in a salt it's usually smaller, and in an alloy it also counts how the atoms share the space.", "Our own script averages the atoms' charges, and gives any maximum of the density on a bond between two like atoms of a non-metal or metalloid to those atoms.", "Electrons between the atoms, as in an electride, count as an atom's unless the density has a maximum there.", "The values leave out spin–orbit coupling."], "caution": "The crystal's structure or ground state is in some doubt; see the notes after the results.", "values": {"mean_charges_e": {"Cd": 0.51, "Sn": 0.48, "Sb": -0.32, "As": -0.67}, "mean_basin_volumes_Å3": {"Cd": 24.2, "Sn": 28.6, "Sb": 39.6, "As": 32.1}}, "structure": {"cell": {"a": 4.454, "c": 21.735}, "sites": [["Cd", "3a", 0, 0, 0], ["Sn", "3a", 0, 0, 0.4722], ["Sb", "3a", 0, 0, 0.8637], ["As", "3a", 0, 0, 0.3542]], "relaxed_in": "r²SCAN+rVV10", "starting_structure": "a calculated one from the Alexandria database"}, "ground_state": {"method": "r²SCAN+rVV10", "program": "our DFT code", "energy_above_hull_meV_per_atom": 22, "magnetic_order": "none"}, "notes_on_the_results": {"notes": ["The remaining notes are on the crystal's structure and ground state.", "The ground state's bands, in r²SCAN+rVV10, touch or overlap only slightly, and that functional can close a real gap."]}, "run_times": {"this_property": ["Our DFT code, r²SCAN+rVV10 single point with Bader charges (4 atoms, 1,728 k-points): 41 s on 4 vCPUs (AMD EPYC)."]}}